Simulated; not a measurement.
{"formula": "AlCr2Se4", "space_group": "Fd-3m", "property": "band gap", "method": {"name": "HSE06, without phonons or spin–orbit coupling", "program": "dft", "known_error": "In our tests HSE06 left no gap in two magnets that are measured to have one of about 1 eV or more."}, "notes": ["The calculation keeps the crystal's symmetry, so it could miss a gap that needs orbitals or charges to order, or atoms to pair.", "The remaining notes are on the crystal's structure and ground state.", "Without a U, r²SCAN can turn an insulating sulfide or selenide with moments into a metal, as r²SCAN did GaV₄S₈ in our tests, though most such metals had no gap in HSE06 either.", "r²SCAN can give a metal moments that are too large, or that the real one lacks, and can choose the wrong order."], "structure": {"origin_choice": 2, "cell": {"a": 10.616}, "sites": [["Al", "8a", 0.125, 0.125, 0.125], ["Cr", "16d", 0.5, 0.5, 0.5], ["Se", "32e", 0.257, 0.257, 0.257]], "relaxed_in": "r²SCAN", "starting_structure": "a calculated one from the Alexandria database"}, "values": {"band_gap_eV": 0.0}, "ground_state": {"method": "r²SCAN", "program": "dft", "energy_above_hull_meV_per_atom": 32, "band_gap_eV": 0.0, "magnetic_order": "ferromagnetic"}, "notes_on_the_results": {"notes": ["It isn't counted as a half-metal in HSE06: the minority spin has a gap of 1.65 eV, but the Fermi level lies at or beyond its upper edge."]}, "run_times": {"this_property": ["HSE06 single point with band energies (14 atoms, 4×4×4 k-mesh, bands at 3 k-points, spin-polarised): 3.5 min on 16 vCPUs (AMD EPYC).", "HSE06 single point with band energies (14 atoms, 4×4×4 k-mesh, bands at 3 k-points, spin-polarised): 2.3 min on 32 vCPUs (AMD EPYC).", "PBEsol+U single point, 6 runs (14 atoms, 2×2×2 k-mesh, spin-polarised): 8 to 16 s each on 4 vCPUs (AMD EPYC), summing to 66 s.", "PBEsol+U search for the lowest filling of the orbitals (14 atoms, 2×2×2 k-mesh, spin-polarised, light settings): 74 s on 4 vCPUs (AMD EPYC).", "Together these used 2.3 vCPU-hours."]}}